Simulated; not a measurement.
{"formula": "Ti(CO3)2", "space_group": "P2_1/c", "property": "electric field gradients and quadrupole couplings", "method": {"name": "r²SCAN", "program": "dft", "known_error": "In our tests on 74 crystals, 83 quadrupole couplings of various elements lay typically 10% from the measured ones, and within 25% four times in five, though small ones can be far off."}, "notes": ["The gradients are for atoms at rest. Vzz is the tensor's principal value of largest size. A coupling is the size of eQVzz/h, for the isotope's tabulated quadrupole moment Q (Stone, IAEA, INDC(NDS)-0833, 2021). A site's number counts its element's sites in the structure's order.", "The remaining notes are on the crystal's structure and ground state.", "The gap in r²SCAN is typically 20 to 30% too narrow, by our tests."], "caution": "Some of these results are doubtful; see the notes after them.", "structure": {"cell": {"a": 4.716, "b": 8.043, "c": 6.383, "beta": 120.23}, "sites": [["Ti", "2a", 0, 0, 0], ["C", "4e", 0.3687, 0.1926, 0.7989], ["O", "4e", 0.2077, 0.0734, 0.8235], ["O", "4e", 0.2385, 0.1622, 0.2451], ["O", "4e", 0.3503, 0.6704, 0.6759]], "relaxed_in": "r²SCAN", "starting_structure": "a calculated one from the Open Quantum Materials Database"}, "values": {"sites": {"Ti": {"Vzz_1e21_V_per_m2": -2.46, "asymmetry": 0.83, "Vzz_axis": "at 42° to its shortest bond (to O)", "isotope": "49Ti", "quadrupole_coupling_size_MHz": 14.7, "highest_NQR_line_MHz": 2.92}, "C": {"Vzz_1e21_V_per_m2": 2.68, "asymmetry": 0.22}, "O1": {"Vzz_1e21_V_per_m2": 12.5, "asymmetry": 0.76, "isotope": "17O", "quadrupole_coupling_size_MHz": 7.71, "highest_NQR_line_MHz": 2.12}, "O2": {"Vzz_1e21_V_per_m2": 12.7, "asymmetry": 0.8, "isotope": "17O", "quadrupole_coupling_size_MHz": 7.85, "highest_NQR_line_MHz": 2.15}, "O3": {"Vzz_1e21_V_per_m2": 12.0, "asymmetry": 0.86, "isotope": "17O", "quadrupole_coupling_size_MHz": 7.43, "highest_NQR_line_MHz": 2.01}}}, "ground_state": {"method": "r²SCAN", "program": "dft", "energy_above_hull_meV_per_atom": 47, "magnetic_order": "none"}, "notes_on_the_results": {"notes": ["Where the asymmetry is near 1, Vzz's sign and axis say little."]}, "run_times": {"this_property": ["r²SCAN single point with electric field gradients (18 atoms, 180 k-points): 7 s on 16 vCPUs (AMD EPYC)."]}}